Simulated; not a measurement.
{"material": "amorphous SiO₂/largely crystalline HfO₂ with an oxide layer of 75% Al and 25% Nb", "family": "dipole layers between amorphous silica and largely crystalline hafnia", "design": {"dopant": "Nb", "codopant": "Al", "share": 75}, "added_cations_1e14_per_cm2": {"Al": 5.44, "Nb": 1.81}, "method": "Learned potentials made this structure. NEP89 quenched the two films, and PET-MAD relaxed them, and then, with every mass set to 25 u, melted the middle of the stack at 5000 K, held it at 3200 K for 4.5 ps, cooled it to 1400 K in 9 ps and then to 100 K, and relaxed it. r²SCAN at 500 eV (PAW, Γ point, dipole correction) then relaxed it for up to 12 steps, towards 0.12 eV/Å. Atoms tagged 0 stayed where the potentials put them, and those tagged 2 moved as one body. The undoped stacks' and crystalline oxides' values were calculated beforehand in the DFT code, with the same PAW files. A threshold shift is the vacuum step of a blank, which is the same stack with a layer of HfO₂, less this stack's.", "check_against_measurements": "This method missed its check: for six elements, differences between mean shifts were 0.32 V off, where 0.25 was allowed and predicting no change gives 0.44. That supports a large change's direction, and not its size. The other quantities are unchecked. Measured with Al alone, in other stacks: +40 mV for each 10¹⁴/cm² (Suarez-Segovia et al., IEEE Electron Device Letters), and +0.12 V for 0.56 nm of its oxide (Zheng et al., IEEE Transactions on Electron Devices, 2022). No measured shift was compared for Nb.", "limits": "There is no silicon channel, gate metal or fixed charge, and the layer was put at the interface by hand. The potentials have no explicit long-range electrostatics. PET-MAD's energies favour large dipoles more than r²SCAN's do, so it probably exaggerates differences between layers. The slab's free faces can set its gap. The melt's height is fixed by an assumed volume for each oxide, which the added thickness mostly repeats.", "note": "This is one small glass. Its step scatters from glass to glass by 0.6 to 1.2 V, depending on the layer, so only the mean of many is a prediction. A state's shares are as the DFT code divides it among the atoms, and another division would give other shares.", "zero_of_the_shifts": "The blank only adds HfO₂ to HfO₂, which should shift nothing, yet its vacuum step lies 0.26 ± 0.05 V from that of the stack with no layer, for an unknown cause. So the zero of these shifts is unsure by about that much, and those from the blank were mostly more negative than the measured ones.", "threshold_shift_of_all_cells_V": {"mean": 0.291, "standard_error": 0.074, "cells": 128, "mean_from_the_stack_with_no_layer": 0.556}, "r2SCAN": {"vacuum_step_hafnia_less_silica_eV": -0.831, "slab_gap_eV": 2.985, "highest_filled_state_shares": {"O": 0.95, "Si": 0.0, "Hf": 0.05, "Al": 0.0, "Nb": 0.0}, "lowest_empty_state_shares": {"O": 0.32, "Si": 0.0, "Hf": 0.03, "Al": 0.01, "Nb": 0.63}, "threshold_shift_V": -0.315, "largest_force_left_eV_per_angstrom": 0.109, "dopants": {"Al": {"effective_coordination_number": 4.32, "oxygen_bond_angstrom": 1.808, "share_of_its_oxygens_on_Si": 0.45, "share_of_its_oxygens_on_Hf": 0.64}, "Nb": {"effective_coordination_number": 4.81, "oxygen_bond_angstrom": 1.912, "share_of_its_oxygens_on_Si": 0.11, "share_of_its_oxygens_on_Hf": 0.67}}, "Si_O_Si_bridges": 40, "oxygens_on_one_Si": 16, "O_O_bonds": 0}, "structure_from_the_learned_potentials": {"cell_angstrom": [10.5, 10.5, 29.0], "elements": "O O O O O O O O O Si O O Si Si O Si Si Si O O O O O O O Si O O O O O Si O O O O O O O O O O Si Si Si O Si O O O Si O O O Si Si O O Si Si Si O Si O Si Si O O Si O Si Si O Hf O O Hf Hf Hf O O Hf Hf O O O O Hf O O O O Hf Hf Hf Hf Hf O O O O Hf Hf O O O Hf O Hf O O O Hf Hf O O Hf O O Hf O Hf O O O Hf Hf O O O O O O Hf O O O O O O O O O O Al O O O O Al O Al O O O O Nb O O Al O Nb O Al O Al", "tags": "0110111011010100010100100010011100100001110011011111110100010000010011112111221212211112112211111122211222221222112122222212122111112212221211111111111111111111111111", "positions_angstrom": [[2.528, 2.356, 7.939], [3.756, 8.925, 9.698], [9.61, 10.483, 11.127], [9.384, 2.866, 5.666], [4.432, 5.117, 12.014], [9.97, 3.109, 11.624], [3.334, 7.067, 15.989], [5.701, 1.542, 8.324], [5.033, 1.807, 10.767], [2.252, 8.326, 9.924], [9.777, 0.232, 5.935], [2.011, 7.573, 11.385], [1.121, 2.605, 8.713], [10.395, 0.114, 12.568], [4.651, 5.591, 5.396], [5.046, 5.304, 8.55], [5.757, 1.38, 6.711], [9.932, 9.375, 9.936], [10.267, 6.33, 7.751], [9.346, 0.694, 13.731], [6.161, 8.542, 8.053], [0.676, 4.146, 8.556], [5.236, 7.829, 12.764], [8.3, 8.687, 6.384], [2.06, 7.514, 8.537], [2.782, 2.344, 6.32], [2.1, 3.694, 11.818], [6.246, 7.569, 5.61], [6.214, 5.723, 7.518], [9.307, 7.948, 10.474], [1.061, 9.421, 9.907], [1.648, 7.997, 12.95], [2.756, 3.814, 5.632], [6.211, 10.37, 6.237], [7.372, 2.802, 10.408], [10.495, 1.789, 7.871], [9.468, 9.701, 8.39], [2.093, 6.323, 6.227], [4.251, 1.66, 6.098], [6.122, 8.952, 10.562], [1.286, 1.963, 10.142], [5.004, 10.459, 12.602], [6.706, 8.83, 6.556], [8.045, 3.649, 6.252], [5.939, 9.149, 12.155], [4.178, 2.557, 13.055], [3.29, 5.213, 6.215], [7.141, 6.425, 11.317], [1.071, 1.263, 12.582], [4.908, 6.655, 9.469], [3.459, 4.042, 12.62], [5.406, 4.004, 9.388], [6.833, 1.798, 12.845], [0.982, 6.85, 14.004], [1.117, 7.121, 7.265], [5.249, 1.526, 12.323], [1.428, 1.684, 5.671], [7.371, 4.934, 5.424], [9.78, 4.975, 8.518], [0.969, 2.554, 11.59], [6.162, 5.963, 5.913], [6.855, 2.518, 6.276], [9.676, 9.382, 6.819], [8.59, 4.231, 7.692], [10.389, 1.69, 6.239], [5.238, 8.261, 9.385], [3.717, 4.89, 7.745], [0.492, 8.458, 6.574], [6.786, 5.324, 14.825], [9.126, 5.378, 9.926], [5.958, 2.516, 9.632], [8.722, 6.519, 11.028], [3.586, 9.054, 23.604], [2.019, 1.258, 19.403], [9.914, 0.364, 16.75], [2.918, 4.347, 14.125], [1.837, 2.653, 23.174], [1.837, 7.902, 23.171], [8.118, 3.395, 12.167], [7.088, 6.613, 23.54], [1.301, 8.246, 16.821], [3.586, 5.238, 22.073], [5.337, 7.901, 23.172], [0.347, 0.202, 19.73], [8.785, 8.649, 18.083], [4.727, 9.171, 15.652], [6.651, 2.712, 18.766], [0.09, 10.488, 22.073], [2.208, 10.397, 17.846], [0.033, 5.437, 19.906], [0.084, 3.804, 23.597], [5.336, 9.368, 21.784], [3.398, 8.682, 17.349], [5.404, 1.373, 19.475], [7.095, 4.388, 17.992], [9.81, 5.45, 14.279], [5.268, 6.723, 19.492], [5.097, 5.15, 18.113], [0.088, 6.614, 23.54], [3.588, 1.364, 23.546], [1.837, 4.118, 21.782], [8.931, 6.989, 19.517], [6.937, 9.295, 18.433], [8.839, 9.372, 21.78], [1.839, 1.391, 21.592], [8.84, 6.643, 21.586], [8.837, 2.651, 23.167], [0.088, 9.056, 23.598], [0.212, 9.533, 18.022], [7.084, 3.802, 23.593], [5.334, 1.389, 21.586], [7.088, 1.362, 23.537], [9.738, 1.956, 15.68], [0.087, 4.603, 17.96], [5.337, 6.64, 21.588], [8.168, 6.181, 14.994], [5.335, 2.652, 23.167], [8.836, 4.121, 21.779], [8.842, 1.392, 21.584], [0.086, 5.237, 22.072], [1.839, 6.64, 21.588], [7.087, 10.486, 22.071], [7.042, 7.898, 19.833], [3.587, 3.805, 23.6], [3.419, 3.721, 16.649], [7.086, 5.238, 22.072], [3.587, 10.487, 22.077], [1.452, 3.12, 18.54], [6.989, 5.435, 19.843], [6.926, 0.091, 19.919], [3.776, 2.713, 19.352], [3.211, 7.758, 19.148], [1.84, 9.366, 21.78], [8.838, 7.904, 23.168], [1.205, 2.263, 15.422], [3.587, 6.613, 23.544], [0.087, 1.363, 23.544], [5.334, 4.119, 21.777], [1.904, 5.659, 18.203], [7.087, 9.054, 23.597], [3.672, 0.244, 19.993], [9.301, 3.234, 17.129], [7.055, 0.549, 15.375], [8.787, 5.661, 18.002], [7.6, 0.365, 13.76], [3.575, 5.448, 20.042], [7.352, 9.435, 12.853], [5.488, 0.23, 17.723], [6.853, 4.667, 13.269], [5.434, 0.256, 15.938], [5.518, 6.286, 14.506], [1.596, 6.848, 15.77], [9.215, 3.527, 14.161], [6.651, 4.298, 16.032], [0.308, 7.887, 19.419], [0.474, 5.456, 16.055], [3.306, 4.317, 18.482], [4.17, 1.366, 15.44], [0.531, 9.191, 12.944], [1.734, 6.814, 19.704], [5.397, 8.057, 17.951], [2.987, 2.739, 15.191], [9.427, 5.892, 12.372], [4.37, 7.754, 14.581], [2.95, 8.387, 13.74], [5.821, 6.108, 12.484]]}, "structure_after_r2SCAN": {"cell_angstrom": [10.5, 10.5, 29.0], "elements": "O O O O O O O O O Si O O Si Si O Si Si Si O O O O O O O Si O O O O O Si O O O O O O O O O O Si Si Si O Si O O O Si O O O Si Si O O Si Si Si O Si O Si Si O O Si O Si Si O Hf O O Hf Hf Hf O O Hf Hf O O O O Hf O O O O Hf Hf Hf Hf Hf O O O O Hf Hf O O O Hf O Hf O O O Hf Hf O O Hf O O Hf O Hf O O O Hf Hf O O O O O O Hf O O O O O O O O O O Al O O O O Al O Al O O O O Nb O O Al O Nb O Al O Al", "tags": "0110111011010100010100100010011100100001110011011111110100010000010011112111221212211112112211111122211222221222112122222212122111112212221211111111111111111111111111", "positions_angstrom": [[2.528, 2.356, 7.939], [3.787, 8.942, 9.656], [9.664, 10.442, 11.121], [9.384, 2.866, 5.666], [4.564, 5.027, 12.022], [10.139, 3.087, 11.578], [3.585, 6.837, 15.815], [5.701, 1.542, 8.324], [5.107, 1.826, 10.778], [2.298, 8.329, 9.907], [9.777, 0.232, 5.935], [2.111, 7.547, 11.347], [1.121, 2.605, 8.713], [10.514, 0.018, 12.527], [4.651, 5.591, 5.396], [5.046, 5.304, 8.55], [5.757, 1.38, 6.711], [9.983, 9.356, 9.913], [10.267, 6.33, 7.751], [9.467, 0.579, 13.678], [6.161, 8.542, 8.053], [0.676, 4.146, 8.556], [5.265, 7.738, 12.673], [8.3, 8.687, 6.384], [2.06, 7.514, 8.537], [2.782, 2.344, 6.32], [2.3, 3.543, 11.703], [6.246, 7.569, 5.61], [6.214, 5.723, 7.518], [9.414, 7.912, 10.441], [1.111, 9.427, 9.896], [1.775, 7.927, 12.927], [2.756, 3.814, 5.632], [6.211, 10.37, 6.237], [7.457, 2.752, 10.34], [10.495, 1.789, 7.871], [9.468, 9.701, 8.39], [2.093, 6.323, 6.227], [4.251, 1.66, 6.098], [6.166, 8.939, 10.531], [1.318, 1.861, 10.086], [5.087, 10.392, 12.56], [6.706, 8.83, 6.556], [8.045, 3.649, 6.252], [6.001, 9.066, 12.127], [4.328, 2.479, 13.092], [3.29, 5.213, 6.215], [7.247, 6.484, 11.332], [1.194, 1.161, 12.528], [4.917, 6.649, 9.478], [3.577, 3.954, 12.602], [5.454, 4.005, 9.376], [6.968, 1.677, 12.778], [1.172, 6.709, 13.914], [1.117, 7.121, 7.265], [5.372, 1.451, 12.303], [1.428, 1.684, 5.671], [7.371, 4.934, 5.424], [9.78, 4.975, 8.518], [1.107, 2.459, 11.545], [6.162, 5.963, 5.913], [6.855, 2.518, 6.276], [9.676, 9.382, 6.819], [8.59, 4.231, 7.692], [10.389, 1.69, 6.239], [5.257, 8.254, 9.378], [3.717, 4.89, 7.745], [0.492, 8.458, 6.574], [7.008, 5.192, 14.717], [9.131, 5.336, 9.93], [6.01, 2.515, 9.615], [8.82, 6.503, 11.033], [3.893, 8.742, 23.43], [2.317, 0.973, 19.251], [10.154, 0.135, 16.629], [2.932, 4.202, 14.067], [2.144, 2.341, 23.0], [2.145, 7.59, 22.998], [8.266, 3.274, 12.105], [7.396, 6.301, 23.366], [1.567, 7.976, 16.707], [3.894, 4.926, 21.899], [5.645, 7.589, 22.998], [0.637, -0.078, 19.578], [9.067, 8.386, 17.928], [4.98, 8.971, 15.53], [6.918, 2.407, 18.549], [0.398, 10.176, 21.899], [2.476, 10.133, 17.693], [0.365, 5.16, 19.734], [0.392, 3.492, 23.423], [5.643, 9.056, 21.61], [3.666, 8.427, 17.233], [5.696, 1.084, 19.325], [7.429, 4.083, 17.82], [10.016, 5.289, 14.191], [5.561, 6.414, 19.313], [5.392, 4.851, 17.966], [0.395, 6.302, 23.366], [3.896, 1.052, 23.372], [2.145, 3.805, 21.608], [9.22, 6.728, 19.358], [7.202, 8.996, 18.262], [9.147, 9.06, 21.606], [2.147, 1.079, 21.418], [9.148, 6.331, 21.412], [9.144, 2.339, 22.993], [0.395, 8.744, 23.424], [0.476, 9.27, 17.881], [7.392, 3.49, 23.419], [5.641, 1.077, 21.412], [7.396, 1.05, 23.363], [9.903, 1.728, 15.6], [0.377, 4.336, 17.818], [5.644, 6.328, 21.414], [8.391, 6.029, 14.925], [5.643, 2.34, 22.993], [9.144, 3.809, 21.605], [9.15, 1.08, 21.41], [0.394, 4.925, 21.898], [2.147, 6.327, 21.415], [7.395, 10.174, 21.897], [7.326, 7.596, 19.65], [3.895, 3.493, 23.426], [3.724, 3.482, 16.467], [7.394, 4.926, 21.898], [3.895, 10.175, 21.904], [1.745, 2.85, 18.379], [7.302, 5.119, 19.666], [7.218, -0.212, 19.743], [4.061, 2.409, 19.176], [3.492, 7.462, 19.002], [2.147, 9.054, 21.606], [9.146, 7.592, 22.994], [1.366, 2.082, 15.375], [3.894, 6.3, 23.37], [0.395, 1.051, 23.37], [5.642, 3.807, 21.604], [2.2, 5.386, 18.007], [7.395, 8.742, 23.423], [3.964, -0.058, 19.824], [9.458, 3.003, 17.053], [7.228, 0.478, 15.312], [9.098, 5.422, 17.845], [7.727, 0.251, 13.696], [3.858, 5.144, 19.869], [7.411, 9.306, 12.843], [5.701, -0.068, 17.604], [7.04, 4.552, 13.148], [5.619, 0.07, 15.844], [5.775, 6.198, 14.373], [1.85, 6.59, 15.654], [9.375, 3.385, 14.07], [6.869, 4.116, 15.873], [0.599, 7.614, 19.268], [0.709, 5.215, 15.914], [3.598, 4.024, 18.316], [4.296, 1.104, 15.333], [0.616, 9.088, 12.916], [2.012, 6.516, 19.538], [5.666, 7.758, 17.783], [3.153, 2.509, 15.058], [9.567, 5.849, 12.326], [4.525, 7.632, 14.451], [3.06, 8.36, 13.721], [5.956, 6.033, 12.448]]}, "run_times": ["melt and quench of 2 cells with the learned potential PET-MAD, 64 runs (166 atoms): 2,433 to 7,485 s each on 4 vCPUs (AMD EPYC, Intel Xeon).", "r²SCAN relaxation, 128 runs (166 atoms): 93 to 1,123 s each on 16 vCPUs (AMD EPYC, Intel Xeon).", "HSE06 single point, 4 runs (166 atoms): 483 to 681 s each on 16 vCPUs (AMD EPYC)."]}